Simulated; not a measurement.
{"formula": "Zn2Sn2AsP3", "space_group": "C2", "property": "piezoelectric response", "method": {"name": "r²SCAN, from the Berry phases and stresses of strained cells, the Born charges and the vibrations at Γ, at 0 K", "program": "dft", "known_error": "In our tests of r²SCAN on three crystals like wurtzite, d₃₃ was 2 to 20% from the measured one, and a soft crystal's coefficients, or those whose electrons' and atoms' parts largely cancel, can be much further off."}, "notes": ["The coefficients are the independent ones of one domain, in Voigt's notation, with x along a and y in the plane of a and b. e is for a held strain, and d for a free crystal.", "The values leave out spin–orbit coupling."], "caution": "Some of these results are doubtful; see the notes after them.", "values": {"largest_longitudinal_e_C_per_m2": 0.07, "largest_longitudinal_d_pC_per_N": 0.6, "largest_shear_d_pC_per_N": 1.0, "size_of_hydrostatic_d_pC_per_N": 0.4, "largest_longitudinal_g_mV_m_per_N": 4.9, "largest_thickness_coupling_k2_percent": 0.0, "largest_shear_thickness_coupling_k2_percent": 0.0, "largest_clamped_film_e31f_C_per_m2": 0.08, "largest_harvesting_figure_GPa": 0.1, "e_C_per_m2": {"e14": 0.02, "e16": -0.04, "e21": -0.07, "e22": -0.01, "e23": 0.0, "e25": 0.04, "e34": 0.02, "e36": 0.03}, "d_pC_per_N": {"d14": 0.3, "d16": -0.7, "d21": -0.5, "d22": 0.1, "d23": 0.0, "d25": 0.8, "d34": 0.4, "d36": 0.6}, "elastic_constants_GPa": {"C11": 126, "C12": 52.4, "C13": 35.2, "C22": 107, "C23": 52.2, "C33": 125, "C44": 54.0, "C55": 37.6, "C66": 54.2, "C15": -12.2, "C25": 0.0, "C35": 13.1, "C46": 0.0}}, "structure": {"cell": {"a": 12.779, "b": 5.695, "c": 5.709, "beta": 116.54}, "sites": [["Zn", "4c", 0.1292, 0, 0.8696], ["Sn", "4c", 0.1258, 0.5119, 0.3793], ["As", "2a", 0, 0.2292, 0], ["P", "2b", 0, 0.7795, 0.5], ["P", "4c", 0.2501, 0.258, 0.7694]], "relaxed_in": "r²SCAN", "starting_structure": "a calculated one from the Open Quantum Materials Database"}, "ground_state": {"method": "r²SCAN", "program": "dft", "energy_above_hull_meV_per_atom": 3, "magnetic_order": "none"}, "notes_on_the_results": {"notes": ["The longitudinal e is largest in size along (x, y, z) = (−0.75, 0.60, 0.29), at −0.07 C/m². Of that, −0.80 comes from the electrons with the atoms held, and +0.73 from the atoms' shifts.", "A plate's most nearly longitudinal thickness vibration has a coupling k² of under 0.1%, however the plate is cut. A shear thickness vibration's k² is under 0.1% in any cut.", "In a film that its substrate holds in the plane, the transverse coefficient e₃₁,f, which is the charge on its faces for a stretch in the plane, is up to 0.08 C/m² in size, with the film's normal along b. The harvesting figure e₃₁,f²/ε is up to 0.1 GPa, with the normal along b, where the film's relative permittivity is 13.4.", "In size, the largest longitudinal d is 0.6 pC/N, along (x, y, z) = (−0.76, 0.55, 0.33). The largest voltage coefficient g of a plate with electrodes on its faces, which is d over the free crystal's permittivity, both along its normal, is 4.9 mV m/N, along (x, y, z) = (−0.76, 0.56, 0.33). The largest shear coefficient of any cut is 1.0 pC/N in size, with the field along (x, y, z) = (−0.30, 0.76, 0.58), and the shear in a plane that contains the field. The hydrostatic coefficient, which is the polarisation that an equal pressure on all sides gives, is 0.4 pC/N in size. For a field along the polar axis, in whichever sense gives the larger result, the least of the three principal strain coefficients is −0.2 pC/N. That is no further from zero than its error of 0.8 pC/N, so its sign isn't settled.", "No total e here reaches 0.1 C/m², and two programs' values can differ by 0.02 C/m², so e and the figures that follow from it are rough.", "The remaining notes are on the crystal's structure and ground state.", "At its size, the gap in r²SCAN is typically 20 to 40% too narrow, by our tests, and can be under half the real one."]}, "run_times": {"this_property": ["r²SCAN DFPT Γ-point phonons, permittivity and Born charges with their ground state (8 atoms, 128 k-points, 1,344-point k-mesh for the field's response in a reduced basis): 13 min on 16 vCPUs (AMD EPYC).", "r²SCAN single point with Berry-phase polarisation, 9 runs (8 atoms, 8×8×8 k-mesh): 20 s to 1.8 min each on 16 vCPUs, summing to 6.5 min.", "Together these used 5.1 vCPU-hours."]}}